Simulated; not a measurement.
{"formula": "LaPd2As2", "space_group": "I4/mmm", "property": "sound speeds, the Debye temperature, and rough estimates of the thermal conductivity", "method": {"name": "Christoffel's equation for sound, starting from the crystal as relaxed in PBEsol", "program": "dft", "run_in": "PBEsol", "by_quantity": ["Debye temperature, longitudinal speed of sound, transverse speed of sound: PBEsol, from the elastic constants"], "in_general": "The elastic constants, from strained cells in the ground state's own method, give the speeds and the Debye temperature. Cahill's model gives the conductivity of a glass, and Slack's formula a rough one for the crystal, with no scattering calculated and the anharmonicity guessed from Poisson's ratio. In our test on 51 measured crystals, with r²SCAN's elastic constants, Slack's was typically off by a factor of 2.6, either way. The ground state's own program gives the stresses. Our own scripts fit the elastic constants to them, and apply the published formulas."}, "structure": {"cell": {"a": 4.284, "c": 10.355}, "sites": [["La", "2a", 0, 0, 0], ["Pd", "4d", 0, 0.5, 0.25], ["As", "4e", 0, 0, 0.3789]], "relaxed_in": "PBEsol", "starting_structure": "a calculated one from the Materials Project"}, "values": {"longitudinal_sound_speed_of_a_polycrystal_in_km/s": 4.47, "shear_sound_speed_of_a_polycrystal_in_km/s": 2.21, "Debye_mean_of_the_sound_speeds_in_km/s": 2.47, "highest_sound_speed_in_any_direction_in_km/s": 4.68, "lowest_sound_speed_in_any_direction_in_km/s": 1.81, "acoustic_impedance_of_a_polycrystal_in_MRayl": 39.2, "Debye_temperature_from_the_elastic_constants_in_K": 276, "least_lattice_thermal_conductivity_at_300_K_by_Cahill's_model_in_W/(m_K)": 0.65, "lattice_thermal_conductivity_at_300_K_by_Slack's_formula_in_W/(m_K)": null}, "notes_on_the_results": {"notes": ["Sound, from the elastic constants by the DFT code's PBEsol: in a polycrystal 4.47 km/s lengthwise and 2.21 in shear, from a bulk modulus of 118 GPa, a shear modulus of 43.0 GPa and a density of 8.76 g/cm³. Its acoustic impedance is 39.2 MRayl.", "The three waves' speeds in km/s are 4.52, 2.48 and 1.95 along a; 4.34, 2.48 and 2.48 along c. Over all directions they range from 1.81 to 4.68.", "Debye temperature: 276 K, from a mean speed of 2.47 km/s, which is over the single crystal's directions and weights the slowest waves most.", "Cahill's model gives 0.65 W/(m K) at 300 K for the conductivity that its lattice would have as a glass, which is roughly the least that it could have.", "In PBEsol it is a metal, whose electrons carry and scatter heat, so Slack's estimate is left out."]}, "run_times": {"this_calculation": ["PBEsol relaxation in a fixed cell for the elastic constants, 4 runs (5 atoms, 16×16×16 k-mesh): from 13 s (3 steps) to 87 s (6 steps) on 16 vCPUs, summing to 3.6 min."]}}